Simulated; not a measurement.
{"formula": "CuC32N8Cl16", "space_group": "C2/m", "property": "refractive index and optical absorption", "method": {"name": "r²SCAN+rVV10 by independent particles, moved to HSE06's gap, without excitons, local fields, phonons or spin–orbit coupling", "program": "dft", "known_error": "We have no test on magnets, and in our tests on 54 other crystals with direct gaps over 1.2 eV, it missed the refractive index measured below the gap by 3% on average."}, "notes": ["In a magnet one shift for all transitions is crude, and those within an ion's own shell, which colour many such crystals, are missing. Local fields, which are strong in a molecule or a molecular ion, would lower the index most along its bonds, and can halve the birefringence.", "The onsets share the error of HSE06's gap. In our tests on 44 magnetic insulators of 3d metals, HSE06 missed the measured gap, mostly an edge of absorption, by 0.7 eV on average, and was usually too wide.", "Coordinates of k are in the reciprocal axes of the conventional cell.", "The remaining notes are on the crystal's structure and ground state.", "Without a U, the gap in r²SCAN+rVV10 of a compound with moments on an open d shell can be several times too narrow.", "r²SCAN+rVV10 can choose the wrong magnetic order, or give one to a crystal that really has none."], "caution": "Some of these results are doubtful; see the notes after them.", "structure": {"cell": {"a": 17.468, "b": 25.924, "c": 3.688, "beta": 96.24}, "sites": [["Cu", "2a", 0, 0, 0], ["C", "8j", 0.037, 0.1602, 0.9413], ["C", "8j", 0.0376, 0.2527, 0.9485], ["C", "8j", 0.0574, 0.1063, 0.8956], ["C", "8j", 0.0755, 0.2063, 0.891], ["C", "8j", 0.139, 0.043, 0.7128], ["C", "8j", 0.1654, 0.4729, 0.6443], ["C", "8j", 0.2101, 0.0271, 0.5736], ["C", "8j", 0.2282, 0.4452, 0.5391], ["N", "4g", 0, 0.0754, 0], ["N", "4i", 0.0977, 0, 0.788], ["N", "8j", 0.1209, 0.0916, 0.7626], ["Cl", "8j", 0.0828, 0.31, -0.111], ["Cl", "8j", 0.0878, 0.4405, 0.7748], ["Cl", "8j", 0.1671, 0.2079, 0.7718], ["Cl", "8j", 0.2275, 0.3797, 0.5544]], "relaxed_in": "r²SCAN+rVV10", "starting_structure": "a measured one from the Crystallography Open Database"}, "values": {"refractive_index_at_long_wavelengths": 2.5, "electronic_permittivity": 6.25, "refractive_index_at_589_nm": 1.76, "refractive_index_at_589_nm_by_polarisation": {"at 28° from c": 1.66, "at 22° from a": 1.74, "along b": 1.88}, "birefringence_at_long_wavelengths": 1.216, "birefringence_at_589_nm": 0.221, "abbe_number": null, "onset_of_direct_absorption_at_1_per_μm_eV": 1.34, "onset_above_band_gap_eV": 0.15, "onset_of_direct_absorption_at_10_per_μm_eV": 1.39, "direct_absorption_at_589_nm_per_μm": 2.0, "efficiency_of_an_ideal_solar_cell_0.5_μm_thick_by_direct_absorption_percent": 25.4}, "ground_state": {"method": "r²SCAN+rVV10", "program": "dft", "energy_above_hull_meV_per_atom": 150, "magnetic_order": "ferromagnetic", "kind_of_order_is_decided_in_this_method": false}, "notes_on_the_results": {"notes": ["Every transition is moved up by 0.25 eV, which makes the least direct gap 1.34 eV, as in HSE06. The band gap in HSE06 is 1.18 eV, and without phonons nothing is absorbed between the two.", "The transition across r²SCAN+rVV10's least direct gap, at the zone-boundary point k = (0, 1, 0.5), is weak: its Kane energy 2|p|²/m is 0.70 eV, as a mean over polarisations. The first transition at that point whose mean Kane energy is 1 eV or more lies 0.38 eV higher. But absorption is strong just above that gap, so the transition across the least direct gap doesn't describe the edge.", "Some polarisation reaches 1 per μm at 1.34 eV, and at 2.68 eV all of them do, a spread of 1.34 eV. The first polarisation lies at 12° from a and the last at 20° from c, 88° apart. In between, the strongest absorption falls back to 0.02 per μm, at 1.97 eV.", "Up to 8 eV, the mean ε₂, smoothed by 0.1 eV, has 5 peaks, of which the lowest in energy and the most prominent are 11 at 1.5 eV, 2.6 at 3.1 eV, 6.1 at 4.5 eV and 2.2 at 5.8 eV.", "Light of 589 nm lies above the direct gap, so the index there is the real part of a complex one, which we haven't tested and which can change fast with the wavelength. The mean index rises by 2.1413 from 656 to 486 nm, for an Abbe number of 0.4, which doesn't count, since the crystal absorbs at or near those wavelengths.", "Sunlight (AM1.5G) offers 40.8 mA/cm² above the band gap of 1.18 eV, of which a film 500 nm thick on a mirror, with no reflection at its front, absorbs 31.3 by direct transitions. With only the radiative loss of a perfect absorber with that gap, a film's efficiency would be 25.4%.", "The remaining notes are on the crystal's structure and ground state.", "The crystal's relaxation moved far from the starting structure.", "The magnetic order is undecided, since the lowest states are too close to rank with confidence."]}, "run_times": {"this_property": ["HSE06 single point with band energies, 2 runs (57 atoms, 12 k-points, bands at 6 k-points, spin-polarised): 3.6 to 4.2 min each on 32 vCPUs (Intel Xeon).", "PBEsol+U single point, 2 runs (57 atoms, 4 k-points, spin-polarised): 20 to 21 s each on 4 vCPUs (Intel Xeon).", "PBEsol+U search for the lowest filling of the orbitals (57 atoms, 4 k-points, spin-polarised, light settings): 69 s on 4 vCPUs (Intel Xeon).", "r²SCAN+rVV10 single point with independent-particle optics (57 atoms, 64 k-points, 32-point k-mesh for the optics, 324 bands, k·p interpolation between the k-points, spin-polarised): 4.5 min on 16 vCPUs (Intel Xeon).", "r²SCAN+rVV10 single point with independent-particle optics (57 atoms, 64 k-points, 1 k-point for the optics, 73 empty bands, spin-polarised): 4.5 min on 16 vCPUs (Intel Xeon).", "Together these used 6.7 vCPU-hours."]}}